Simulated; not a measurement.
{"formula": "Ba11Sb10", "space_group": "Immm", "property": "optical response and colour of a metal", "method": {"name": "r²SCAN+rVV10", "program": "dft", "known_error": "In our tests on 21 metals, its reflectance near 633 nm missed the measured one by 4 percentage points in the median, but by 19 to 28 in copper, TiN and AuAl₂, and in an earlier test by 38 in VN."}, "notes": ["The spectrum is that of independent particles, without local fields or spin–orbit coupling. The free electrons' damping isn't calculated, but taken as 0.1 eV. The transitions between bands are smeared by 0.1 eV, and their lifetimes, which would smooth peaks and dips, are left out.", "A reflectance is a flat surface's at normal incidence, and the colour is that of its mirror reflection in daylight. They and ε are means over polarisations. The film is free-standing and has that mean ε, and the sunlight is AM1.5G. The sphere is far smaller than the wavelength, and a value for a range is a mean over photon energy."], "caution": "Some of these results are doubtful; see the notes after them.", "values": {"unscreened_plasma_energy_of_free_electrons_eV": null, "polarisation_of_plasmon_and_onset": "none, as they are those of the mean ε", "lowest_plasmon_eV": null, "interband_onset_eV": 0.69, "reflectance_percent": {"450 nm": 38, "550 nm": 41, "633 nm": 39, "650 nm": 39}, "permittivity_at_633_nm": {"ε1": 12, "ε2": 11}, "interband_ε2": {"0.5 eV": 0.26, "0.75 eV": 1.4, "1 eV": 3.9, "1.25 eV": 5.8, "1.5 eV": 7.4, "2 eV": 11, "3 eV": 12, "5 eV": 6.8}, "colour_CIELAB": {"L*": 69, "a*": -1, "b*": 2, "C*": 3}, "sunlight_absorbed_by_an_opaque_piece_percent": 62, "daylight_through_a_10_nm_film_percent": 34, "width_of_hyperbolic_range_eV": 0.0, "absorption_of_a_small_sphere_in_water_um2_per_um3": {"400 to 700 nm": 12, "700 to 1350 nm": 2.6}, "mean_interband_ε2_from_800_to_2500_nm": 3.9}, "structure": {"cell": {"a": 12.705, "b": 13.221, "c": 19.621}, "sites": [["Ba", "4i", 0, 0, 0.3513], ["Ba", "8l", 0, 0.2523, 0.1863], ["Ba", "8l", 0, 0.3225, 0.3892], ["Ba", "8m", 0.2499, 0, 0.196], ["Ba", "8m", 0.3269, 0, 0.4009], ["Ba", "8n", 0.1745, 0.1642, 0], ["Sb", "4e", 0.3861, 0, 0], ["Sb", "4g", 0, 0.348, 0], ["Sb", "4i", 0, 0, 0.1142], ["Sb", "4j", 0.5, 0, 0.2557], ["Sb", "8n", 0.3908, 0.3696, 0], ["Sb", "16o", 0.2142, 0.2111, 0.3152]], "relaxed_in": "r²SCAN+rVV10", "starting_structure": "a measured one from the Crystallography Open Database"}, "ground_state": {"method": "r²SCAN+rVV10", "program": "dft", "energy_above_hull_meV_per_atom": 0, "magnetic_order": "none"}, "notes_on_the_results": {"notes": ["In this method it is a semimetal, whose few free carriers depend on how the Fermi level is smeared. Their plasma energy comes out about 0.4 eV (0.4 along a, 0.4 along b and 0.5 along c), which is too rough to count as a value, and the plasmon gets none either.", "Up to 8 eV, the mean ε₂ of the transitions between bands has a local peak of 13 at 2.3 eV. It first reaches 1 at 0.69 eV.", "At 633 nm, depending on the polarisation, it reflects 38% along a, 38% along b and 42% along c, a contrast of 4 points.", "The absorption of a small sphere of it in water has no strong, clear peak between 0.5 and 5 eV, but rises to 70 μm² per μm³ by 5 eV. The sphere's plasmon needs ε₁ near −3.5 and a small ε₂.", "From 4.18 eV to 5.06 eV, ε₁ is negative for one polarisation and positive for another. But to count as hyperbolic it has to be larger in size than ε₂ in both, and no such range is 0.05 eV wide. Within that stretch it comes nearest at 4.46 eV, where ε is −1.5 + 9.4i along a, 1.3 + 8.0i along b and −0.54 + 8.1i along c.", "The remaining notes are on the crystal's structure and ground state.", "The ground state's bands, in r²SCAN+rVV10, touch or overlap only slightly, and that functional can close a real gap."]}, "run_times": {"this_property": ["r²SCAN+rVV10 single point with independent-particle optics (42 atoms, 3×3×3 k-mesh, 798 bands, k·p interpolation between the k-points): 4.2 min on 16 vCPUs (AMD EPYC)."]}}